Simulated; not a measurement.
{"formula": "Ca5BC4Cl3", "space_group": "Cmcm", "property": "orbital make-up of the electronic states", "method": {"name": "r²SCAN, with Löwdin's projections of the states", "program": "our DFT code", "known_error": "In our tests on 61 crystals, our DFT code and VASP agreed within 0.05 eV on a centre and 1 point on a share nine times in ten, but another choice of orbitals often changes a share by 10 to 60% of itself, and typically moves a centre by 0.1 eV, or by 0.3 for an early metal's d and 0.7 for a metal's p."}, "notes": ["Our DFT code projects the states on free atoms' orbitals, made orthogonal by Löwdin's method, and our own script averages over energy, so counts and shares are approximate.", "A shell's centre is the mean energy of the middle 80% of its filled states, over all its element's atoms, and its marks are the means around their 10% and 90% points. Its count includes its share of the bonds, so a formally empty shell has one too.", "Energies are from the valence-band top, and states are counted down to −17 eV. A shell may have gaps between its marks, so its centre is a mean and needn't be a level. Weight in a distant band can pull a mark far out, and the centre too.", "The shares of the highest filled and the lowest empty state are means over any states that are degenerate with them. Those within 0.3 eV can differ, since a flatter band nearby can outweigh that state.", "The rest of the states lies in shells that aren't named, such as most elements' outer s, or in no orbital, as between the atoms. Most metals' empty p shells aren't projected on, so their neighbours' counts and shares take in part of that weight.", "The empty d shell of Ca is projected on for the shares, and not for the counts.", "The d shell of Ca is wide enough to take in part of the neighbours' states, so its weight in the filled states can be too high."], "values": {"filled_shells": {"B 2p": {"electrons_per_atom": 2.5, "centre_eV": null, "lower_mark_eV": null, "upper_mark_eV": -2.3}, "C 2p": {"electrons_per_atom": 3.7, "centre_eV": -3.01, "lower_mark_eV": -6.6, "upper_mark_eV": -0.5}, "Cl 3p": {"electrons_per_atom": 5.8, "centre_eV": -5.42, "lower_mark_eV": -6.2, "upper_mark_eV": -4.5}}, "shares_within_0.3_eV_of_the_valence_band_top_percent": {"C 2p": 70, "Ca 3d": 27, "the rest": 2}, "shares_within_0.3_eV_of_the_conduction_band_bottom_percent": {"Ca 3d": 65, "C 2p": 23, "B 2p": 7, "Cl 3p": 2, "the rest": 5}, "shares_of_the_highest_filled_state_percent": {"C 2p": 71, "Ca 3d": 28, "the rest": 1}, "shares_of_the_lowest_empty_state_percent": {"Ca 3d": 66, "C 2p": 21, "B 2p": 7, "Cl 3p": 2, "the rest": 5}}, "structure": {"cell": {"a": 3.855, "b": 13.923, "c": 18.658}, "sites": [["Ca", "4c", 0, 0.1575, 0.25], ["Ca", "8f", 0, 0.0532, 0.6406], ["Ca", "8f", 0, 0.3602, 0.5639], ["B", "4c", 0, 0.5358, 0.25], ["C", "8f", 0, 0.0409, 0.0135], ["C", "8f", 0, 0.448, 0.6736], ["Cl", "4c", 0, 0.8085, 0.25], ["Cl", "8f", 0, 0.2886, 0.0855]], "relaxed_in": "r²SCAN", "starting_structure": "a calculated one from the Materials Project"}, "ground_state": {"method": "r²SCAN", "program": "our DFT code", "energy_above_hull_meV_per_atom": 22, "magnetic_order": "none"}, "notes_on_the_results": {"notes": ["Part of B 2p lies far down, among the s bands, which pull its lower mark down to −10.1 eV, and can pull its centre too, which comes out at −4.81 eV, so neither is given as a value.", "The remaining notes are on the crystal's structure and ground state.", "At its size, the gap in r²SCAN is typically 20 to 40% too narrow, by our tests, and can be under half the real one."]}, "run_times": {"this_property": ["Our DFT code, r²SCAN single point with density of states, 2 runs (26 atoms, 192 k-points, 675-point k-mesh for the density of states): 48 s to 1.7 min each on 16 vCPUs.", "Of these, the runs added for the analysis of the shells (methods run: r²SCAN) used 27 vCPU-minutes.", "Of these, the runs added for the analysis of the band edges (methods run: r²SCAN) used 13 vCPU-minutes.", "A calculation may also rest on runs that weren't added for it."]}}